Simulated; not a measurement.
{"material": "amorphous As₃₅Sb₁₂Te₅₃", "family": "selector and phase-change alloys", "design": {"base": "Te", "second": "As", "second_percent": 35, "third": "Sb", "third_percent": 12, "fourth": null, "fourth_percent": 0}, "nominal_atomic_percent": {"As": 35.0, "Sb": 12.0, "Te": 53.0}, "method": "A learned potential (a NEP) cooled 6 melts of about 100 atoms (starting temperature 1200 K) at 0.7 K/ps, under 0.3 GPa, and another, PET-MAD, annealed them. r²SCAN+rVV10 then relaxed each glass's atoms and volume at 0 K. The melts were cooled under a load, which was chosen to bring six trial glasses near their measured densities. So fast a quench leaves more disorder than a real glass has, and the composition may really crystallise or unmix. VASP then calculated the cells in r²SCAN+rVV10 at one k-point, without spin. A cell counts as relaxed if no force is over 0.15 eV/Å. A learned potential proposes how the ions follow a strain or a field, and directions in which it slides are pinned. That can leave one cell's modulus a fifth too high. The moduli are Voigt's averages, an upper bound. Neighbours are counted within 0.4 Å of the sum of their covalent radii but not across four-membered rings, and their means are over the atoms. The mean bond length averages each kind of bond's median. The formation energy is from the elements' crystals and molecules, whose runs had their own cutoff and k-meshes, with no correction. The electrons' responses are plain r²SCAN's. The spectrum is of independent electrons on a finer mesh, with the empty bands raised by HSE06's shift. Tauc's line is fitted where α is 100,000 to 400,000 per cm. The index is at 1550 nm, from that spectrum alone. The index leaves out the defects' absorption, below the Tauc gap or under 0.25 eV in r²SCAN. A nearly gapless cell's index can be a fifth from the others'.", "check_against_measurements": {"summary": "Against measurements on chalcogenide films and glasses, this method's mean error, and its root-mean-square error in a change, were: density 3% low and 4% (32 cases, and 1 with no value); Young's modulus 14% low and 20% (32 cases); index 7% high and 11% (18 cases); dielectric constant κ 4% high and 24% (8 cases, and 2 with no value); Tauc gap 22% low and 29% (27 cases). Over amorphous materials of all sorts, they were 1% high and 2% for 50 bond lengths, and 1% high and 13% for 53 coordination numbers. Between like materials the Tauc gap did no better than predicting no change. There were too few cases to judge dielectric constant κ. No formation energy or thermal conductivity was compared.", "properties": {"density": {"bar": "met", "least_change_taken_as_resolved": "10%"}, "Young's modulus": {"bar": "missed, with an error in a change of 20%, against a bar of 13% and 44% for predicting no change", "least_change_taken_as_resolved": "22%"}, "refractive index": {"bar": "missed, with an error in a change of 11%, against a bar of 3.5% and 22% for predicting no change", "least_change_taken_as_resolved": "13%"}, "mean bond length": {"bar": "missed, with an error in a change of 2.7% among films, against a bar of 2% and 22% for predicting no change", "least_change_taken_as_resolved": "4%"}, "mean coordination number": {"bar": "missed, with an error in a change of 13% (15% among films), against a bar of 10% and 69% for predicting no change", "least_change_taken_as_resolved": "17%"}}, "failed": {"Tauc gap, between like materials": "an error in a change of 29%, against a bar of 9% and 24% for predicting no change"}}, "remarks": ["Tauc's line is fitted to the cells' mean r²SCAN spectrum of independent electrons, raised by that much, where α is 100,000 to 400,000 cm⁻¹."], "density_g_per_cm3": {"mean": 5.492, "standard_error": 0.043, "cells": 6}, "youngs_modulus_gpa": {"mean": 20.751, "standard_error": 1.667, "cells": 6}, "refractive_index": {"mean": 4.58, "standard_error": 0.145, "cells": 4}, "tauc_gap_ev": {"mean": 0.659, "standard_error": 0.07, "cells": 4}, "mean_coordination": {"mean": 2.6, "standard_error": 0.026, "cells": 6}, "mean_bond_length_angstrom": {"mean": 2.714, "standard_error": 0.007, "cells": 6}, "formation_energy_ev_per_atom": {"mean": 0.084, "standard_error": 0.003, "cells": 6}, "reuss_lower_bound_on_youngs_modulus_gpa": 18.118, "neighbours": {"As": {"As": {"number": 1.486, "median_distance_angstrom": 2.496}, "Sb": {"number": 0.133, "median_distance_angstrom": 2.717}, "Te": {"number": 1.41, "median_distance_angstrom": 2.651}}, "Sb": {"As": {"number": 0.389, "median_distance_angstrom": 2.717}, "Te": {"number": 2.931, "median_distance_angstrom": 2.903}}, "Te": {"As": {"number": 0.931, "median_distance_angstrom": 2.651}, "Sb": {"number": 0.664, "median_distance_angstrom": 2.903}, "Te": {"number": 0.56, "median_distance_angstrom": 2.857}}}, "spectrum": {"note": "Near and below the gap it includes the defect states that so fast a quench leaves.", "photon_energy_ev": [0.2, 0.7, 1.2, 1.7, 2.2, 2.7, 3.2, 3.7], "epsilon_2": [0.0, 5.264, 8.42, 15.055, 19.298, 19.004, 16.946, 14.47]}, "notes_on_the_results": {"remarks": ["Cell 1 gave no response to a field. Its gap in r²SCAN is under 0.25 eV, which is too narrow for a finite field.", "Cell 3 gave no response to a field. The electrons didn't reach self-consistency.", "Cell 4 gave no response to a field. Its Born charges missed their sum rule by over 0.1 e an atom, as a stalled run's can, and it is left out.", "HSE06's highest filled and lowest empty levels at Γ, which may be a defect's, lie 0.98, 0.98, 0.84, 0.86 eV apart in the cells. It puts the six levels on each side of the gap 0.31 eV further apart, on average, than r²SCAN does.", "The cells' own indices are 4.956, 4.289, 4.370, 4.765, and those cells' mean density is 5.491 g/cm³.", "These cells' mean spectrum absorbs at the index's wavelength (α is about 30,000 cm⁻¹), so that figure is the real part."]}, "run_times": ["melt and quench on a learned NEP in LAMMPS, and an anneal on PET-MAD-S 1.6, 6 runs (98 to 102 atoms): 715 to 1,155 s each on 4 vCPUs (AMD EPYC, Intel Xeon).", "r²SCAN+rVV10 relaxation in VASP, 6 runs (98 to 102 atoms): 852 to 2,938 s each on 16 vCPUs (AMD EPYC).", "r²SCAN response to a field in VASP, with no result, 2 runs: 96 to 8,894 s each on 16 vCPUs (AMD EPYC).", "r²SCAN+rVV10 elastic constants in VASP, 6 runs (98 to 102 atoms): 843 to 1,564 s each on 16 vCPUs (AMD EPYC, Intel Xeon).", "HSE06 levels in VASP, 4 runs (98 to 102 atoms): 162 to 240 s each on 16 vCPUs (AMD EPYC, Intel Xeon).", "r²SCAN optical spectrum in VASP, 4 runs (98 to 102 atoms): 350 to 995 s each on 16 vCPUs (AMD EPYC, Intel Xeon).", "r²SCAN response to a field in VASP, 2 runs (102 atoms): 2,771 to 9,732 s each on 16 vCPUs (AMD EPYC, Intel Xeon).", "r²SCAN+rVV10 force constants in VASP (102 atoms): 858 s on 16 vCPUs (AMD EPYC)."]}